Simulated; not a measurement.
{"formula": "C9H17NO6", "space_group": "P2_1", "property": "Bader charges", "method": {"name": "r²SCAN+rVV10, with Bader's analysis of the density", "program": "our DFT code", "known_error": "In our tests on over 100 crystals, our DFT code's and VASP's mean charges of an element differed by 0.01 e in the median, and by about 0.3 e at most, in perchlorates, where our DFT code's match a calculation with all the electrons."}, "notes": ["Sites are numbered by element in the order of the structure's list, and are given only where an element's atoms differ by 0.05 e or more.", "A Bader charge is not an oxidation state: in a salt it's usually smaller, and in an alloy it also counts how the atoms share the space.", "Our own script averages the atoms' charges, and gives any maximum of the density on a bond between two like atoms of a non-metal or metalloid to those atoms.", "The remaining notes are on the crystal's structure and ground state.", "The gap in r²SCAN+rVV10 is typically 20 to 30% too narrow, by our tests."], "values": {"mean_charges_e": {"C": 0.56, "H": 0.21, "O": -1.24, "N": -1.1}, "charges_of_unlike_sites_e": {"C1": 1.71, "C2": 0.26, "C3": 0.0, "C4": 0.55, "C5": 0.28, "C6": 0.02, "C7": 0.51, "C8": 1.73, "C9": -0.02, "H1": 0.07, "H2": 0.52, "H3": 0.08, "H4": 0.07, "H5": 0.03, "H6": 0.04, "H7": 0.63, "H8": 0.06, "H9": 0.05, "H10": 0.5, "H11": 0.66, "H12": 0.02, "H13": 0.62, "H14": 0.08, "H15": 0.0, "H16": 0.04, "H17": 0.04, "O1": -1.26, "O2": -1.19, "O3": -1.25, "O4": -1.28, "O5": -1.18, "O6": -1.26}, "mean_basin_volumes_Å3": {"C": 7.1, "H": 5.0, "O": 15.6, "N": 10.3}}, "structure": {"cell": {"a": 4.753, "b": 16.596, "c": 6.528, "beta": 100.17}, "sites": [["C", "2a", -0.0043, 0, 0.2724], ["C", "2a", 0.0178, 0.7551, 0.1664], ["C", "2a", 0.0573, 0.1655, 0.8216], ["C", "2a", 0.1327, 0.9499, 0.6321], ["C", "2a", 0.1987, 0.2051, 0.1763], ["C", "2a", 0.2927, 0.1525, 1.0103], ["C", "2a", 0.2481, 0.9758, 0.4371], ["C", "2a", 0.3817, 0.9345, 0.8086], ["C", "2a", 0.4237, 0.2219, 0.3662], ["H", "2a", 0.0079, 0.1789, 0.2217], ["H", "2a", 0.0471, 0.8136, 0.8837], ["H", "2a", 0.0157, 1.0018, 0.6791], ["H", "2a", 0.0774, 0.2933, 0.7284], ["H", "2a", 0.1276, 0.628, 0.1647], ["H", "2a", 0.1218, 0.1506, 0.6741], ["H", "2a", 0.2319, 0.3979, 0.4794], ["H", "2a", 0.3229, 0.0899, 0.0583], ["H", "2a", 0.2465, 0.7671, 0.1961], ["H", "2a", 0.2765, 0.318, 0.0553], ["H", "2a", 0.2168, 0.4747, 1.0115], ["H", "2a", 0.3376, 0.2575, 0.4811], ["H", "2a", 0.38, 0.9093, 0.2231], ["H", "2a", 0.3805, 0.0296, 0.4763], ["H", "2a", 0.4996, 0.1738, 0.9798], ["H", "2a", 0.395, 0.7548, 0.6746], ["H", "2a", 0.4973, 0.6646, 0.5642], ["O", "2a", 0.0276, 0.4576, 0.8978], ["O", "2a", 0.0444, 0.3815, 0.4025], ["O", "2a", 0.1635, 0.5544, 0.6945], ["O", "2a", 0.3943, 0.8706, 0.9129], ["O", "2a", 0.4158, 0.9127, 0.3743], ["O", "2a", 0.4371, 0.491, 0.1621], ["N", "2a", 0.1015, 0.2805, 0.0537]], "relaxed_in": "r²SCAN+rVV10", "starting_structure": "a measured one from the Crystallography Open Database"}, "ground_state": {"method": "r²SCAN+rVV10", "program": "our DFT code", "energy_above_hull_meV_per_atom": 132, "magnetic_order": "none"}, "notes_on_the_results": {"notes": ["The remaining notes are on the crystal's structure and ground state.", "Its volume ends 7% smaller than in the measured structure from which it began. The calculation leaves out thermal and zero-point expansion."]}, "run_times": {"this_property": ["Our DFT code, r²SCAN+rVV10 single point with Bader charges (66 atoms, 80 k-points): 45 s on 16 vCPUs (AMD EPYC)."]}}